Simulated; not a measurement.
{"material": "amorphous Si₆₀B₃₂Al₈ oxynitride with 50% N", "nominal_atomic_percent": {"Al": 3.28, "B": 13.11, "N": 29.51, "O": 29.51, "Si": 24.59}, "how_its_cells_were_made": "The learned potential PET-MAD-S 1.6 cooled 6 melts of about 100 atoms (starting temperature 3800 to 4300 K) at 100 to 120 K/ps, with its pressure corrected to DFT's, to 45% of their starting temperature, and then to 300 K in a few ps. VASP, in r²SCAN+rVV10 without spin, then relaxed each glass's atoms and volume at 0 K. Springs kept the hot anions from pairing. So fast a quench leaves more disorder than a real glass has, and the composition may really crystallise or unmix.", "caution": "Some of these results are doubtful; see the notes after them.", "cells": 6, "density": {"method": "The volume that VASP's r²SCAN+rVV10 gave after the learned potential's quench.", "known_error": "It was 4% from the measured density (root mean square) in 45 oxide glasses and dense films.", "g_per_cm3": 2.5}, "thermal_conductivity": {"method": "Calculated by the harmonic theory of Allen and Feldman, in r²SCAN+rVV10 without spin, by our plane-wave PAW DFT code. That relaxed each cell's atoms again at its volume, to 0.003 eV/Å, and found its force constants by perturbation theory, at 500 eV and Γ. They were interpolated to 4×4×4 wavevectors, with the long-ranged forces of the Born charges. Those forces are left out in cell 2, where the filled and empty levels at that k-point, which may be a defect's, lie within 0.5 eV, and the levels there are smeared by 0.05 eV. A mode's diffusivity sums its couplings to the others by the heat flux, and we gave that sum's delta function a Gaussian's standard deviation of 1.8 to 1.9 meV, which is four spacings of the lower half of the modes. The modes have Bose–Einstein statistics, and the structure is frozen at every temperature. Anharmonicity, the long free paths of sound waves, any electrons' heat and a film's interfaces are left out.", "known_error": "It usually reads low, and it failed its check on films. For about 55 bulk oxide glasses at room temperature, it gave a median 0.8 of the measured value, and 0.65 to 1.1 for eight in ten. About a quarter of those were measured as diffusivities, which we multiplied by our own heat capacities. For 19 oxide and nitride films the median was 0.8 too, but that range was 0.5 to 1.6, and it predicted the changes between one laboratory's films no better than assuming none. In–Zn and In–Ga–Zn oxides read 0.45 to 0.75, and no oxide of Hf or Zr could be checked. Other temperatures are nearly unchecked, and the cold values can be much lower still, as Si₃N₄'s was at 100 K.", "numerical_tests": "In tests on three to fourteen oxide cells each, other k-points, a higher cutoff or HSE06 moved the value at 300 K by under 2%. Twice the atoms moved Al₂O₃'s by 2%, and SiO₂'s by −1 ± 8%. VASP's force constants, with our own sum, agreed within 3% in two cells.", "cautions": ["Some of these results are doubtful; see the notes after them."], "at_300_k_w_per_m_k": 1.0, "its_standard_error_over_the_cells": 0.03, "by_cell_at_300_k_w_per_m_k": {"1": 1.1, "2": 1.07, "3": 0.98, "4": 0.931, "5": 0.933, "6": 0.998}, "thermal_diffusivity_at_300_k_mm2_per_s": 0.531, "by_temperature_w_per_m_k": {"100 K": 0.415, "150 K": 0.63, "200 K": 0.791, "250 K": 0.912, "300 K": 1.0, "400 K": 1.13, "500 K": 1.21, "600 K": 1.26}, "notes_on_the_results": {"cautions": ["In cell 1, halving or doubling the Gaussian changes the value at 100 K by 10%."]}}, "minimum_thermal_conductivity": {"method": "Cahill and Pohl's formula, for comparison, with the speeds of sound from Voigt's averages of VASP's r²SCAN+rVV10 elastic constants. For those a learned potential proposed how the ions follow a strain.", "known_error": "For about 75 oxides and nitrides, the value at 300 K was a median 1.0 times the measured one, and 0.7 to 1.6 for eight in ten. Such cells' Young's moduli average about a fifth under the measured ones, so the speeds are probably a tenth low.", "longitudinal_and_transverse_speeds_km_per_s": [8.03, 4.6], "at_300_k_w_per_m_k": 1.4, "at_high_temperature_w_per_m_k": 1.8}, "thermodynamics": {"method": "Our harmonic sums over the same r²SCAN+rVV10 modes of our DFT code, at constant volume.", "known_error": "They weren't checked against measurements. They leave out anharmonicity, expansion, the glass transition and the configurational entropy.", "heat_capacity_j_per_g_k": {"100 K": 0.218, "150 K": 0.376, "200 K": 0.52, "250 K": 0.646, "300 K": 0.754, "400 K": 0.921, "500 K": 1.04, "600 K": 1.12}, "vibrational_entropy_at_300_k_j_per_k_and_mole_of_atoms": 11.2, "zero_point_energy_mev_per_atom": 116.0}, "vibrations": {"method": "Our sums over the same harmonic r²SCAN+rVV10 modes and Allen–Feldman diffusivities of our DFT code, with the cells pooled. A participation ratio is 1 where all atoms share a mode's energy equally.", "known_error": "They weren't checked against measurements. In four cells of various glasses, VASP's wavenumbers agreed within about 5 cm⁻¹ (root mean square). So small a cell describes the lowest band poorly, and overstates a localised mode's participation ratio.", "columns": ["per cent of the modes", "their mean diffusivity in mm²/s", "per cent of the conductivity at 300 K", "their mean participation ratio at Γ", "per cent of the infrared intensity at Γ, by the Born charges of cells 1, 3, 4, 5 and 6"], "by_wavenumber_per_cm": {"0 to 100": [2.4, 1.27, 10.5, 0.39, 0.1], "100 to 200": [9.3, 0.762, 23.4, 0.43, 0.4], "200 to 300": [11.1, 0.658, 22.4, 0.45, 0.9], "300 to 400": [11.9, 0.54, 17.7, 0.46, 3.1], "400 to 500": [10.5, 0.426, 10.7, 0.45, 4.8], "500 to 600": [7.8, 0.351, 5.5, 0.38, 4.1], "600 to 700": [7.9, 0.314, 4.1, 0.34, 4.9], "700 to 800": [7.8, 0.246, 2.5, 0.31, 8.2], "800 to 900": [6.9, 0.175, 1.2, 0.23, 12.6], "900 to 1000": [6.1, 0.159, 0.7, 0.17, 13.3], "1000 to 1100": [6.2, 0.183, 0.7, 0.17, 14.0], "1100 to 1200": [4.6, 0.175, 0.3, 0.14, 10.1], "1200 to 1300": [2.9, 0.176, 0.2, 0.1, 7.4], "1300 to 1400": [2.5, 0.146, 0.1, 0.07, 7.9], "1400 to 1500": [1.0, 0.105, 0.0, 0.05, 2.7], "1500 to 1600": [0.4, 0.06, 0.0, 0.03, 1.2], "1600 to 1700": [0.1, 0.052, 0.0, 0.03, 0.4], "1700 to 1800": [0.1, 0.031, 0.0, 0.02, 0.4], "1800 to 1900": [0.2, 0.045, 0.0, 0.02, 1.7], "1900 to 2000": [0.3, 0.038, 0.0, 0.02, 1.9]}}, "dielectric_response": {"method": "Perturbation theory in r²SCAN+rVV10 by our DFT code, on a shifted 2×2×2 mesh, with the ions' part from the harmonic modes at Γ. One soft mode can dominate that part in a cell, so these are medians over cells 1, 3, 4, 5 and 6.", "known_error": "These weren't themselves checked against measurements. In 356 oxide cells both constants were a median 2% above those of a method in VASP, whose static constant erred by about 25% against measured oxides. That one was 1.6 to 1.8 times too high for five of nine films with much La or Zr, and only 0.4 to 0.6 of the four highest measured constants, those of Nb₂O₅, SrTa₂O₆, LaLuO₃ and a bismuth borate.", "electronic_dielectric_constant": 2.96, "static_dielectric_constant": 5.75, "mean_born_charges_e": {"Al": 2.75, "B": 2.03, "N": -2.09, "O": -1.82, "Si": 3.22}}, "notes_on_the_results": {"caution": ["In these cells, as last relaxed in r²SCAN+rVV10 by our DFT code, boron has only two neighbours within 2 Å at 11 of 79 sites. The learned potential's fast quench often leaves such atoms, which a real glass needn't have. In r²SCAN+rVV10, cells with them typically have a harmonic mode at 1,800 to 2,100 cm⁻¹, which cells without them lack."]}, "run_times": ["r²SCAN+rVV10 relaxation, perturbation theory with a field and Allen–Feldman sums in our DFT code, 5 runs (100 atoms): 312 to 385 s each on 16 vCPUs (AMD EPYC).", "r²SCAN+rVV10 relaxation, perturbation theory and Allen–Feldman sums in our DFT code (100 atoms): 224 s on 16 vCPUs (AMD EPYC)."]}